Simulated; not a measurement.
{"formula": "Cs4NaCe3Te8", "space_group": "R-3m", "property": "magnetic ground state among collinear orders", "method": {"name": "r²SCAN+rVV10", "program": "dft", "known_error": "On compounds of Ce, Yb and the actinides in our tests, it told rightly whether a magnet has a net moment or is an antiferromagnet in 29 of 41, and gave moments to 30 of 43 that have no magnetic order. Its competing phases and elements may have used any of our builds. Put on one zero, their energies agreed within 0.13 meV per atom in nine of ten, but about one magnetic run in fifty ended in another state."}, "notes": ["The moments are spins alone, and a site's is that within a sphere whose radius is about 0.4 of its atom's shortest bond.", "The values with spin–orbit coupling rest on a further run, with no atom moved and the spins started along c. All the others leave it out. A small change in Ce's spin doesn't show that the coupling matters little.", "r²SCAN leaves the 4f electron of trivalent Ce at the Fermi level, which can make an insulator a metal. A partly filled 4f shell has several states in r²SCAN, and a calculation can end in one that is up to 0.1 eV per atom above the lowest.", "r²SCAN+rVV10 can give a metal moments that are too large, or that the real one lacks, and can choose the wrong order.", "The moment on Ce is the spin alone, without the orbital moment, which opposes the spin and is usually larger."], "caution": "Some of these results are doubtful; see the notes after them.", "values": {"magnetic_order": "antiferromagnetic", "kind_of_order_is_decided_in_this_method": false, "net_moment_μB_per_formula_unit": 0.0, "site_moments_μB": {"Ce": [0.66, -0.66, 0.0]}, "with_spin_orbit": {"sizes_of_spin_moments_μB": {"Ce": {"from": 0.0, "to": 0.65}}}, "without_it_on_the_same_k_points": {"sizes_of_spin_moments_μB": {"Ce": {"from": 0.0, "to": 0.66}}}, "list_of_orders": [{"order": "the ground state's order (spins opposed in all of the Ce–Ce pairs at 4.62 Å and none at 9.21 Å)", "energy_meV_per_magnetic_atom": -12.4}, {"order": "parallel spins with other moments on Ce", "energy_meV_per_magnetic_atom": -11.8}, {"order": "spins opposed in none of the Ce–Ce pairs at 4.62 Å and all at 9.21 Å", "energy_meV_per_magnetic_atom": -0.8}, {"order": "parallel spins", "energy_meV_per_magnetic_atom": 0}]}, "structure": {"cell": {"a": 9.272, "c": 26.348}, "sites": [["Cs", "3a", 0, 0, 0], ["Cs", "9e", 0.5, 0, 0], ["Na", "3b", 0, 0, 0.5], ["Ce", "9d", 0.5, 0, 0.5], ["Te", "6c", 0, 0, 0.2314], ["Te", "18h", 0.1601, 0.8399, 0.1031]], "relaxed_in": "r²SCAN+rVV10", "starting_structure": "a calculated one from the Alexandria database"}, "ground_state": {"method": "r²SCAN+rVV10", "program": "dft", "energy_above_hull_meV_per_atom": 60}, "notes_on_the_results": {"notes": ["By their coarse meshes of k-points, the list's energies can be several meV off.", "The magnetic order is undecided, since the lowest states are too close to rank with confidence. One of them has a net moment of 1.0 μB per formula unit, and the values are for another. Spins are opposed in all of the Ce–Ce pairs at 4.64 Å. The spins form alternating (110) layers, 4.6 Å apart.", "This is the lowest state found from six collinear starts. The list's distances and energies, per magnetic atom, are from rougher runs with fewer k-points, on the structure relaxed from parallel spins. With the two compared states relaxed and with the full k-points, this state lies 0.8 meV per magnetic atom below parallel spins. The list leaves out the state without moments, which lies at +148. The atoms that count as magnetic here are 2/3 of the Ce.", "In its magnetic order, a distortion shifts atoms by up to 0.03 Å, which is averaged out in the structure that is given. Before that averaging, 1/3 of Ce has 6 Te (4 at 3.08 and 2 at 3.15 Å) and 2/3 has 6 Te (2 at 3.12, 2 at 3.14 and 2 at 3.18 Å).", "The ground state's Fermi level lies less than 0.1 eV below a gap of about 0.4 eV, with 2 holes between them for every 32 atoms."]}}